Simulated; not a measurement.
{"formula": "YMgAu", "space_group": "P-62m", "property": "relaxed structure and formation energy", "method": {"name": "r²SCAN", "program": "our DFT code", "known_error": "On alloys and other crystals with few anions or none in our tests, it missed measured formation enthalpies by 0.05 eV per atom and volumes by 1.5% on average. Its competing phases and elements may have used any of our builds. Put on one zero, their energies agreed within 0.13 meV per atom in nine of ten, but about one magnetic run in fifty ended in another state."}, "notes": ["A learned potential took the relaxation's first steps, and DFT finished it. No distortion of lower symmetry was looked for, except any that an order of spins or orbitals brings, so the crystal may be unstable against one.", "The values with spin–orbit coupling rest on a further run, with no atom moved. All the others leave it out. In our tests on six compounds, our DFT code and VASP differed by 0.01 eV per atom on average in the coupling's effect on the formation energy.", "The hull is built from a list of measured and predicted phases of these elements, in the same method. Most of those were relaxed by a learned potential and then loosely by DFT, which in a few left the potential's cell as it was.", "In our tests the cohesive energies of 22 transition metals missed by 0.4 eV per atom on average, and a compound carries its elements' errors in proportion.", "The states at the Fermi level are averaged over about 0.1 eV.", "A label such as Au1 counts that element's sites, in the structure's order.", "The formation energy is relative to hcp Y (ferromagnetic in r²SCAN, unlike the real metal; the moments lower that metal by about 40 meV per Y atom), hcp Mg and fcc Au.", "Our list of phases has no other structure of this formula, so none was compared.", "The relaxed crystal is itself among the listed phases, one from the Materials Project."], "structure": {"cell": {"a": 7.573, "c": 4.102}, "sites": [["Y", "3f", 0.4113, 0, 0], ["Mg", "3g", 0.7546, 0, 0.5], ["Au", "1a", 0, 0, 0], ["Au", "2d", "1/3", "2/3", 0.5]], "relaxed_in": "r²SCAN", "before_relaxation": {"source": "a calculated one from the Materials Project", "space_group": "P-62m", "cell": {"a": 7.576, "c": 4.094}, "sites": [["Y", "3f", 0.4119, 0, 0], ["Mg", "3g", 0.7546, 0, 0.5], ["Au", "1a", 0, 0, 0], ["Au", "2d", "1/3", "2/3", 0.5]]}}, "values": {"formation_energy_eV_per_atom": -0.738, "energy_above_hull_meV_per_atom": 0, "cohesive_energy_eV_per_atom": 3.82, "band_gap_eV": 0.0, "states_at_fermi_level_per_eV_per_atom": 0.7, "unenhanced_sommerfeld_coefficient_mJ_per_K2_per_mol_of_atoms": 1.65, "density_g_per_cm3": 7.58, "volume_Å3_per_atom": 22.64, "magnetic_order": "none", "formation_energy_with_spin_orbit_eV_per_atom": -0.77, "band_gap_with_spin_orbit_eV": 0.0, "states_at_fermi_level_with_spin_orbit_per_eV_per_atom": 0.67, "dimensions_of_bonding": 3, "is_polar": false, "nearest_neighbours_Å": {"Mg–Au": 2.77, "Y–Au": 3.07}, "neighbours": {"Y": "5 Au (4 at 3.07 and 1 at 3.12 Å) and 6 Mg (2 at 3.31 and 4 at 3.40 Å)", "Mg": "4 Au (2 at 2.77 and 2 at 2.92 Å), 2 Mg at 3.22 Å and 6 Y (2 at 3.31 and 4 at 3.40 Å)", "Au1": "6 Mg at 2.77 Å and 3 Y at 3.12 Å", "Au2": "3 Mg at 2.92 Å and 6 Y at 3.07 Å"}, "shortest_distances_of_other_pairs_Å": {"Y–Y": 3.96}, "lowest_mixture_of_other_formulas": [{"formula": "Y5Mg8Au5", "space_group": "Pmma", "share_of_atoms": 0.545, "formation_energy_eV_per_atom": -0.616, "structure_is_by_analogy": true}, {"formula": "Y2MgAu2", "space_group": "P4/mbm", "share_of_atoms": 0.455, "formation_energy_eV_per_atom": -0.807, "structure_is_by_analogy": true}], "energy_above_that_mixture_meV_per_atom": -35}, "notes_on_the_results": {"notes": ["No lower state came from starting with parallel or opposed spins."]}, "run_times": {"relaxation_and_ground_state": ["The learned potential PET-MAD, first guess at the structure, which DFT may not use (9 atoms): 10 s on 4 vCPUs (AMD EPYC).", "Our DFT code, r²SCAN single point, 10 runs (9 atoms): from 10 s (225 k-points, light settings) to 35 s (225 k-points, spin-polarised, light settings) on 4 vCPUs (AMD EPYC), summing to 3.3 min.", "Our DFT code, r²SCAN single point, 4 runs (18 atoms, spin-polarised, light settings): from 16 s (5×5×5 k-mesh) to 35 s (180 k-points) on 16 vCPUs (AMD EPYC), summing to 1.7 min.", "Our DFT code, r²SCAN relaxation (9 atoms, 225 k-points, 5 steps): 25 s on 4 vCPUs (AMD EPYC).", "Our DFT code, r²SCAN single point with band energies (9 atoms, 270 k-points, bands at 120 k-points): 10 s on 16 vCPUs (AMD EPYC).", "Our DFT code, r²SCAN single point with density of states (9 atoms, 112 k-points, 896-point k-mesh for the density of states): 25 s on 4 vCPUs (AMD EPYC).", "Our DFT code, r²SCAN+SOC single point with density of states (9 atoms, 112 k-points, 896-point k-mesh for the density of states): 21 s on 16 vCPUs (AMD EPYC).", "Together these used 53 vCPU-minutes."]}}